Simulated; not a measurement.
{"formula": "Li2Ba4Cd3P6", "space_group": "Cmcm", "property": "spin–orbit splittings at the band edges", "method": {"name": "r²SCAN with spin–orbit coupling", "program": "dft", "known_error": "In our tests on 11 semiconductors with no atom heavier than tellurium, r²SCAN's split-off energies were typically 5% under the measured ones (in Carrier and Wei, arXiv:cond-mat/0403409), while its gaps are usually too narrow, and its spin splittings have had only one test against measurement (Sakano et al., arXiv:1205.3005)."}, "notes": ["The bands, and so the gap, were made self-consistent with spin–orbit coupling, with no atom moved.", "The crystal has an inversion, which with time reversal keeps every level twofold, so no band's spins are split.", "Coordinates of k are in the reciprocal axes of the conventional cell."], "caution": "The crystal's structure or ground state is in some doubt; see the notes after the results.", "values": {"r²SCAN_gap_without_the_coupling_eV": 0.77, "r²SCAN_gap_with_the_coupling_eV": 0.76, "valence_top_at": "zone-boundary point k = (0, 1, 0)", "conduction_bottom_at": "near k = (0, 0.33, 0)", "valence_spin_splitting_meV": 0, "valence_spin_splitting_coefficient_α_eV_Å": 0, "conduction_spin_splitting_meV": 0, "conduction_spin_splitting_coefficient_α_eV_Å": 0}, "structure": {"cell": {"a": 4.475, "b": 19.804, "c": 16.812}, "sites": [["Li", "4c", 0, 0.0639, 0.25], ["Li", "4c", 0, 0.3514, 0.25], ["Ba", "8f", 0, 0.3282, 0.5683], ["Ba", "8f", 0, 0.4845, 0.1221], ["Cd", "4c", 0, 0.2047, 0.25], ["Cd", "8f", 0, 0.15, 0.6256], ["P", "4c", 0, 0.6214, 0.25], ["P", "4c", 0, 0.9309, 0.25], ["P", "8f", 0, 0.0563, 0.0107], ["P", "8f", 0, 0.2814, 0.1188]], "relaxed_in": "r²SCAN+rVV10", "starting_structure": "a calculated one from the Materials Project"}, "ground_state": {"method": "r²SCAN+rVV10", "program": "dft", "energy_above_hull_meV_per_atom": 0, "magnetic_order": "none"}, "notes_on_the_results": {"notes": ["Without the coupling, neither edge is a threefold level that lies clear of the other bands, so no split-off energy is given.", "The remaining notes are on the crystal's structure and ground state.", "At its size, the gap in r²SCAN+rVV10 is typically 20 to 40% too narrow, by our tests, and can be under half the real one."]}, "run_times": {"this_property": ["r²SCAN single point (30 atoms, 20 k-points): 29 s on 4 vCPUs (AMD EPYC).", "r²SCAN single point (30 atoms, 80 k-points): 23 s on 16 vCPUs (AMD EPYC).", "r²SCAN single point with band energies, 3 runs (30 atoms, 40 k-points): from 24 s (bands at 7 k-points) to 43 s (bands at 62 k-points) on 16 vCPUs (AMD EPYC), summing to 92 s.", "r²SCAN+SOC single point with band energies (30 atoms, 24 k-points, with a search for the band edges over many further k-points): 50 s on 16 vCPUs (AMD EPYC).", "Together these used 46 vCPU-minutes."]}}